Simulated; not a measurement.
{"formula": "Sr2CoO4", "space_group": "Cmce", "property": "relaxed structure and formation energy", "method": {"name": "r²SCAN+U (U = 2.3 eV on Co)", "program": "dft", "known_error": "On oxides and halides with a U in our tests, it missed measured formation enthalpies by 0.03 eV per atom and volumes by 1% on average. Its competing phases and elements may have used any of our builds. Put on one zero, their energies agreed within 0.13 meV per atom in nine of ten, but about one magnetic run in fifty ended in another state."}, "notes": ["A learned potential took the relaxation's first steps, and DFT finished it. No distortion of lower symmetry was looked for, except any that an order of spins or orbitals brings, so the crystal may be unstable against one.", "The hull is built from a list of measured and predicted phases of these elements, in the same method. Most of those were relaxed by a learned potential and then loosely by DFT, which in a few left the potential's cell as it was.", "The energies of the metals with a U, and of O₂, F₂ and Cl₂, each have a shift that is fitted to measured formation enthalpies.", "A label such as O1 counts that element's sites, in the structure's order.", "The formation energy is relative to fcc Sr (ferromagnetic in r²SCAN, unlike the real metal; the moments lower that metal by about 8 meV per Sr atom), Co's fitted energy and O₂'s fitted energy.", "In our tests on oxides, the gap in r²SCAN with a U missed measured ones by 0.5 eV on average, and was about as often too wide as too narrow.", "r²SCAN+U can choose the wrong magnetic order, or give one to a crystal that really has none."], "caution": "Some of these results are doubtful; see the notes after them.", "structure": {"cell": {"a": 12.538, "b": 5.415, "c": 5.415}, "sites": [["Sr", "8d", 0.3552, 0, 0], ["Co", "4a", 0, 0, 0], ["O", "8d", 0.1585, 0, 0], ["O", "8f", 0, 0.2301, 0.2301]], "relaxed_in": "r²SCAN+U (U = 2.3 eV on Co)", "before_relaxation": {"source": "a calculated one from the Materials Project", "space_group": "C2/m", "cell": {"a": 5.503, "b": 12.522, "c": 11.006, "beta": 90.82}, "sites": [["Sr", "4g", 0, 0.3564, 0], ["Sr", "4h", 0, 0.3586, 0.5], ["Sr", "8j", 0.0041, 0.1428, 0.2483], ["Co", "2a", 0, 0, 0], ["Co", "2c", 0, 0, 0.5], ["Co", "4i", 0.4995, 0, 0.2521], ["O", "4g", 0, 0.1588, 0], ["O", "4h", 0, 0.1527, 0.5], ["O", "4i", 0.2263, 0, 0.8849], ["O", "4i", 0.2443, 0, 0.3811], ["O", "4i", 0.2604, 0, 0.6351], ["O", "4i", 0.2756, 0, 0.1327], ["O", "8j", 0.0035, 0.3411, 0.2515]]}}, "values": {"formation_energy_eV_per_atom": -2.284, "energy_above_hull_meV_per_atom": 0, "band_gap_eV": 0.78, "gap_is_direct": false, "least_direct_gap_eV": 0.91, "density_g_per_cm3": 5.39, "volume_Å3_per_atom": 13.13, "magnetic_order": "ferromagnetic", "kind_of_order_is_decided_in_this_method": false, "net_moment_μB_per_formula_unit": 3.0, "dimensions_of_bonding": 3, "is_polar": false, "nearest_neighbours_Å": {"Co–O": 1.76, "Sr–O": 2.47}, "neighbours": {"Sr": "9 O (1 at 2.47, 4 at 2.64 and 4 at 2.71 Å)", "Co": "6 O (2 at 1.76, 2 at 1.99 and 2 at 2.07 Å, the nearest two 180° apart) [CoO₆ octahedron, uneven bonds]", "O1": "1 Co at 1.99 Å and 5 Sr (1 at 2.47 and 4 at 2.71 Å)", "O2": "2 Co at 1.76 and 2.07 Å (180° apart) and 4 Sr at 2.64 Å"}, "shortest_distances_of_other_pairs_Å": {"Sr–Co": 3.26, "Sr–Sr": 3.63, "Co–Co": 3.83}, "lowest_mixture_of_other_formulas": [{"formula": "Sr6Co5O15", "space_group": "R3", "share_of_atoms": 0.743, "formation_energy_eV_per_atom": -2.112, "structure_is_from": "the Materials Project"}, {"formula": "SrO", "space_group": "Fm-3m", "share_of_atoms": 0.171, "formation_energy_eV_per_atom": -3.05, "structure_is_from": "the Materials Project"}, {"formula": "SrO2", "space_group": "C2/c", "share_of_atoms": 0.086, "formation_energy_eV_per_atom": -2.196, "structure_is_from": "OQMD"}], "energy_above_that_mixture_meV_per_atom": -5}, "notes_on_the_results": {"notes": ["The crystal's relaxation began in space group C2/m with 28 atoms in the primitive cell, and ended within 0.03 Å of the higher symmetry of space group Cmce.", "Through its 9 O, Sr shares faces with 5 Sr and 4 Co, edges with 4 Sr, and corners with 8 Sr and 1 Co. Through its 6 O, Co shares faces with 8 Sr, and corners with 2 Sr and 4 Co (Co–O–Co 180°).", "The SrO₂ in the mixture lies 9 meV per atom below a measured form, which is in space group I4/mmm (COD 1010114).", "Another structure of this formula, one from the Materials Project in space group C2/m, lies 5 meV per atom above the crystal, which counts as a tie, and has nearly the same volume.", "Another structure of this formula, one from the Materials Project in space group I4/mmm, lies 16 meV per atom above the crystal.", "The magnetic order is undecided, since the lowest states are too close to rank with confidence.", "Occupations of the d shells' natural orbitals, out of 1 for each spin, with U = 2.3 eV on Co: Co, majority 1.00 × 3, 0.96, 0.75 and minority 0.99, 0.46, 0.31, 0.27, 0.22.", "The electrons with a U may settle in several states, and this is the lowest that a search found in this cell.", "The band gap runs from the top of the valence bands at a point near k = (0.94, 0.37, 0) in the majority spin to the bottom of the conduction bands at Γ in the other. The least direct gap within one spin lies at the zone-boundary point k = (1, 0, 0). Here k is in the reciprocal axes of the conventional cell."]}, "run_times": {"relaxation_and_ground_state": ["The learned potential PET-OMat, first guess at the structure, which DFT may not use (28 atoms): 8 s on 4 vCPUs (Intel Xeon).", "r²SCAN+U single point, 21 runs: from 7 s (28 atoms, 30 k-points, spin-polarised) to 2.1 min (112 atoms, 20 k-points, spin-polarised, light settings) on 16 vCPUs, summing to 14 min.", "r²SCAN+U single point, 2 runs (28 atoms, 16 k-points, spin-polarised, light settings): 25 s each on 4 vCPUs (Intel Xeon).", "r²SCAN+U search for the lowest filling of the orbitals, 2 runs (28 atoms, 12 k-points, spin-polarised, light settings): 47 s to 9.7 min each on 4 vCPUs (Intel Xeon).", "r²SCAN+U relaxation, 9 runs: from 29 s (28 atoms, 30 k-points, spin-polarised, 8 steps) to 5.1 min (56 atoms, 36 k-points, spin-polarised, 8 steps) on 16 vCPUs, summing to 16 min.", "r²SCAN+U single point with band energies, 2 runs (14 atoms, 200 k-points, spin-polarised): 6 s (bands at 26 k-points) and 25 s (bands at 133 k-points) on 16 vCPUs.", "Together these used 8.8 vCPU-hours."]}}